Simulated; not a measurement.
{"formula": "K4InPu3O12", "space_group": "I4/mmm", "property": "effective masses", "method": {"name": "r²SCAN without spin–orbit coupling or phonons, as the bare bands' conductivity masses, averaged over each edge's carriers at 300 K", "program": "The DFT code and BoltzTraP2 26.3.1"}, "notes": ["A carrier's mass is the harmonic mean over directions.", "The distance to the next band is the least at one k-point, among the states within 0.1 eV of the edge.", "The masses are averaged over magnetic domains.", "The moments are held in their order, which a real crystal may have lost at 300 K. Another order, even of nearly the same energy, can halve or double a heavy mass.", "The calculated cell is nearly 8 copies of a smaller one. That folds the bands, so the next band can be the same one, brought from another wavevector.", "In reality an actinide's 5f bands are much changed by spin–orbit coupling and by correlation, which are left out, so the figures for any edge that is made of them are only a rough guide.", "The remaining notes are on the crystal's structure and ground state.", "A partly filled 5f shell has several states in r²SCAN, and a calculation can end in one that is up to 0.1 eV per atom above the lowest, with another gap and another ranking of the magnetic orders. An order of the 5f electrons can distort a crystal far more here than it really does: in our tests it strained a cubic one by 3.5%.", "r²SCAN puts the filled 5f levels of plutonium too high and the empty ones too low, so the real gap may be much wider than r²SCAN's, as it was by 1.5 to 2 eV in our tests of three dioxides.", "The ground state's band edges weren't searched for again with spin–orbit coupling, so its gap with that may be too wide. The ground state's two gaps alone don't show whether spin–orbit coupling has inverted the bands.", "With spin–orbit coupling a gap in r²SCAN is usually too narrow, unless the bands are inverted, so it needn't be nearer the real one than the gap without.", "r²SCAN can choose the wrong magnetic order, or give one to a crystal that really has none."], "caution": "Some of these results are doubtful; see the notes after them.", "structure": {"cell": {"a": 8.442, "c": 8.443}, "sites": [["K", "8f", 0.25, 0.25, 0.25], ["In", "2a", 0, 0, 0], ["Pu", "2b", 0, 0, 0.5], ["Pu", "4c", 0, 0.5, 0], ["O", "4d", 0, 0.5, 0.25], ["O", "4e", 0, 0, 0.258], ["O", "8i", 0.2622, 0, 0], ["O", "8j", 0.2655, 0.5, 0]], "relaxed_in": "r²SCAN", "starting_structure": "a calculated one from the Alexandria database"}, "values": {"electron_mass_mₑ": 20, "electron_masses_by_direction_mₑ": {"in the ab plane": 23, "along c": 16}, "electron_density_of_states_mass_mₑ": 12, "effective_density_of_conduction_states_at_300_K_per_cm3": 1.1e+21, "distance_to_the_next_conduction_band_of_its_spin_eV": 0.0, "hole_mass_mₑ": 4.3, "hole_masses_by_direction_mₑ": {"in the ab plane": 11, "along c": 1.9}, "hole_density_of_states_mass_mₑ": 4.7, "effective_density_of_valence_states_at_300_K_per_cm3": 2.5e+20, "distance_to_the_next_valence_band_of_its_spin_eV": 0.36}, "ground_state": {"method": "r²SCAN", "program": "dft", "energy_above_hull_meV_per_atom": 43, "magnetic_order": "antiferromagnetic", "kind_of_order_is_decided_in_this_method": false}, "notes_on_the_results": {"notes": ["Spin–orbit coupling, which is left out, takes much of r²SCAN's gap, so the real masses may be far from these, and even several times lighter.", "The gap of these bands, 0.56 eV, is well under HSE06's, 1.98, so their edges may be other states than the real ones, or have other shapes.", "The remaining notes are on the crystal's structure and ground state.", "The crystal's relaxation began in space group Im-3m with 20 atoms in the primitive cell, and didn't keep that symmetry.", "The ground state's moments on plutonium are the spins alone, without the orbital moments that spin–orbit coupling brings. The real moments on plutonium, and their order, may be quite different, or they may vanish.", "The magnetic order is undecided, since the lowest states are too close to rank with confidence."], "on_the_method": {"known_error": "We have no test on magnets or on bands as narrow as its electrons' and holes', whose masses depend strongly on the functional, and whose real carriers often hop as small polarons."}}, "run_times": {"this_property": ["r²SCAN single point with band energies, 7 runs (40 atoms, 96 k-points, spin-polarised): from 80 s (bands at 24 k-points) to 14 min (bands at 160 k-points) on 16 vCPUs, summing to 45 min.", "BoltzTraP2, band interpolation and Boltzmann transport (40 atoms, 30 bands, 259 irreducible k-points): 9 s on 4 vCPUs (Intel Xeon).", "Together these used 12 vCPU-hours."]}}